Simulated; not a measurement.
{"formula": "NaBC4N4", "space_group": "Fd-3m", "property": "effective masses", "method": {"name": "r²SCAN without spin–orbit coupling or phonons, as the bare bands' conductivity masses, averaged over each edge's carriers at 300 K", "program": "The DFT code and BoltzTraP2 26.3.1"}, "notes": ["The distance to the next band is the least at one k-point, among the states within 0.1 eV of the edge.", "The remaining notes are on the crystal's structure and ground state.", "The gap in r²SCAN is typically 20 to 30% too narrow, by our tests."], "caution": "Some of these results are doubtful; see the notes after them.", "values": {"electron_mass_mₑ": 4.1, "electron_density_of_states_mass_mₑ": 7.6, "effective_density_of_conduction_states_at_300_K_per_cm3": 5.3e+20, "conduction_bottom_at": "Γ", "distance_to_the_next_conduction_band_eV": 0.0, "hole_mass_mₑ": 30, "hole_density_of_states_mass_mₑ": 44, "effective_density_of_valence_states_at_300_K_per_cm3": 7.2e+21, "valence_top_at": "L", "distance_to_the_next_valence_band_eV": 0.0}, "structure": {"origin_choice": 2, "cell": {"a": 11.789}, "sites": [["Na", "8a", 0.125, 0.125, 0.125], ["B", "8b", 0.375, 0.375, 0.375], ["C", "32e", 0.2974, 0.2974, 0.2974], ["N", "32e", 0.241, 0.241, 0.241]], "relaxed_in": "r²SCAN", "starting_structure": "a measured one from the Crystallography Open Database"}, "ground_state": {"method": "r²SCAN", "program": "dft", "energy_above_hull_meV_per_atom": 437, "magnetic_order": "none"}, "notes_on_the_results": {"notes": ["Three bands meet at the conduction bottom, to within 5 meV.", "Two bands meet at the valence top, to within 5 meV."], "on_the_method": {"known_error": "We have no test on bands as narrow as its electrons' and holes', whose masses depend strongly on the functional, and whose real carriers often hop as small polarons."}}, "run_times": {"this_property": ["r²SCAN single point with band energies (20 atoms, 3×3×3 k-mesh, bands at 10 k-points): 8 s on 4 vCPUs (AMD EPYC).", "r²SCAN single point with band energies, 4 runs (20 atoms, 3×3×3 k-mesh): from 7 s (bands at 49 k-points) to 20 s (bands at 320 k-points) on 16 vCPUs (AMD EPYC), summing to 45 s.", "BoltzTraP2, band interpolation and Boltzmann transport (20 atoms, 19 bands, 96 irreducible k-points): 9 s on 4 vCPUs (Intel Xeon).", "Together these used 13 vCPU-minutes."]}}